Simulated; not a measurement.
{"formula": "RbNdTa2O7", "space_group": "P4/mmm", "property": "refractive index and optical absorption", "method": {"name": "r²SCAN by independent particles, moved to HSE06's gap, without excitons, local fields, phonons or spin–orbit coupling", "program": "our DFT code"}, "notes": ["The 4f electrons of Nd are held in the core, so every transition from or to them is missing, and the real crystal can absorb light below these onsets.", "The onsets share the error of HSE06's gap. In our tests on 25 oxides of early transition metals to which it gave 2 to 4 eV, HSE06 missed the measured gap, mostly an edge of absorption, by 0.4 eV on average, and was usually too wide.", "The remaining notes are on the crystal's structure and ground state.", "Nd is calculated as trivalent, with its 4f electrons held in the core, so their moment and levels are left out. Its PAW file is pslibrary's, regenerated with an added f projector that was set by agreement with VASP.", "The gap in r²SCAN is usually too narrow, but the 4f levels that are left out, above all Pr's and Tb's, can really lie inside a wide gap, and make the real one narrower still.", "The ground state's values with spin–orbit coupling are our DFT code's without it, plus the changes that VASP finds in r²SCAN, since our DFT code can't add it with our PAW files that hold 4f electrons in the core."], "caution": "Some of these results are doubtful; see the notes after them.", "structure": {"cell": {"a": 3.864, "c": 11.187}, "sites": [["Rb", "1a", 0, 0, 0], ["Nd", "1b", 0, 0, 0.5], ["Ta", "2h", 0.5, 0.5, 0.2985], ["O", "1d", 0.5, 0.5, 0.5], ["O", "2h", 0.5, 0.5, 0.1388], ["O", "4i", 0, 0.5, 0.3381]], "relaxed_in": "r²SCAN", "starting_structure": "a calculated one from the Open Quantum Materials Database"}, "values": {"refractive_index_at_long_wavelengths": 1.94, "electronic_permittivity": 3.76, "refractive_index_at_589_nm": 1.97, "refractive_index_at_589_nm_by_polarisation": {"across c": 1.96, "along c": 2.0}, "birefringence_at_long_wavelengths": 0.047, "birefringence_at_589_nm": 0.045, "abbe_number": 38, "onset_of_direct_absorption_at_1_per_μm_eV": 4.89, "onset_above_band_gap_eV": 1.21, "onset_of_direct_absorption_at_10_per_μm_eV": 5.75, "direct_absorption_at_589_nm_per_μm": 0, "efficiency_of_an_ideal_solar_cell_0.5_μm_thick_by_direct_absorption_percent": 0.0}, "ground_state": {"method": "r²SCAN", "program": "our DFT code", "energy_above_hull_meV_per_atom": 42, "magnetic_order_without_4f_moments": "none"}, "notes_on_the_results": {"notes": ["Every transition is moved up by 1.08 eV, which makes the least direct gap 3.96 eV, as in HSE06. The band gap in HSE06 is 3.68 eV, and without phonons nothing is absorbed between the two.", "The transition across r²SCAN's least direct gap, at Γ, is forbidden or nearly so: its Kane energy 2|p|²/m is under 0.01 eV. The first transition at that point whose mean Kane energy is 1 eV or more lies 0.93 eV higher.", "Direct absorption that is under 1 per μm, but can still matter in a thick piece, begins at the least direct gap of 3.96 eV.", "Some polarisation reaches 1 per μm at 4.88 eV, and at 6.07 eV all of them do, a spread of 1.18 eV. By axis, it is first reached at 4.88 eV across c and 6.07 eV along c.", "Up to 11 eV, the mean ε₂, smoothed, has peaks of 6.7 at 8.2 eV and 4.6 at 10.4 eV.", "Spin–orbit coupling, which is left out, narrows the least direct gap by an estimated 0.09 eV, and may move the onsets by as much."], "on_the_method": {"known_error": "We have no test with 4f electrons held in the core, and in our tests on 54 other crystals with direct gaps over 1.2 eV, it missed the refractive index measured below the gap by 3% on average."}}, "run_times": {"this_property": ["Our DFT code, HSE06 single point with band energies (11 atoms, 50 k-points, bands at 5 k-points): 66 s on 16 vCPUs (AMD EPYC).", "Our DFT code, r²SCAN single point with independent-particle optics, 2 runs (11 atoms, 100 k-points): 11 s (1 k-point for the optics, 34 empty bands) and 91 s (51 empty bands) on 4 vCPUs (AMD EPYC).", "Together these used 24 vCPU-minutes."]}}